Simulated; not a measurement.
{"series": "SH, at the dangling bond that H113 leaves in a stack of SiO₂ on Si(001) (model 3), and in stacks of the same bonding, by the channel's share of Ge", "what_changes": "the channel's share of Ge", "about": "These values are gathered from the members' own records, and the series may have further members that aren't given here. A pair of members is compared in the methods that have both. The methods disagree on it if two put it in opposite orders, each by more than any stated margin, and it's otherwise too close to tell if one is within that margin. Signs are counted likewise. A percentage is null where the mean size is within the margin. Agreement between methods doesn't show that they're right.", "quantities": [{"quantity": "the binding energy against the free atoms or radicals, in eV, with the Fermi level at mid-gap in the material that each member names", "methods_and_checks": [{"for": ["25%: a dangling bond on Si, backed by three O, with Si₀.₇₅Ge₀.₂₅"], "about": "Plane-wave PAW DFT, with waves that fade out about a cutoff of 510 eV and end at 561, the one k-point (¼, ¼, ¼) and 0.01 eV of Gaussian smearing. The meta-GGA r²SCAN and the screened hybrid HSE06 each relaxed all the atoms, at a fixed lattice. The learned potential PET-MAD proposed the forms. Each defect is in its lowest held charge, and a group such as OH is whole unless a note says otherwise. A layer's band edges are calculated apart, in the same functional on a k-mesh, and lined up by the potential at its inner atoms. They are the bulk material's, and lack a thin layer's confinement, though a monolayer's are those of the lone sheet. A crystal's have r²SCAN's shift from spin–orbit coupling, which nothing else has, and a glass's lie in the tails of its bands. Against 10 measured activation energies of H₂'s reaction with dangling bonds and of the H's loss, with zero-point terms, HSE06 was 0.35 eV off on average (16% of their size). That missed our marks, but beat predicting no change between like cases. The others' mean misses were: HISS 0.36 eV (17%), r²SCAN 0.39 eV (18%). At the Si and Ge of a channel, its barriers counted from H₂ in the gas were on average 0.33 eV too low (21%), and its energies to free an H atom 0.48 eV too high (18%). Some of the measured barriers count from H₂ dissolved in the oxide, which could move that first error by 0.1 eV (6%) either way. Those are all in Si, SiGe, SiC or SiO₂, and no other material's, passivant's or step's energy was checked. r²SCAN's anharmonic X–H stretches were on average 2.6% from 12 measured ones, some of them on free surfaces. That failed our check, as it did no better between like cases than predicting no change. Against 10 measured levels of dangling bonds at Si and SiC under SiO₂, HSE06 was 0.58 eV off on average (28% of the gap). That failed our check, as it did no better between like cases than predicting no change. On Si its +1/0 levels were on average 0.31 eV too low (28%), and its 0/−1 levels 0.13 eV too high (12%). On SiC those of a C adatom over a second-layer C, which may not be the measured centre, were 2.01 eV too high (62%). Against 46 measured levels of main-group defects in bulk crystals, placed in the middle of such stacks' channels, HSE06 gave a value for 43, and was 0.13 eV off on average (7% of the gap). That missed our marks, but beat predicting no change between like cases. Against 24 measured levels of transition metals placed likewise, HSE06 was 0.18 eV off on average (13% of the gap). That passed our check. Against 9 measured levels in insulators, which are less surely assigned, HSE06 gave a value for 7, and was 0.54 eV off on average (8% of the insulator's calculated gap), mostly too low. That missed our marks, but beat predicting no change between like cases. Against 36 measured valence offsets at insulators, HSE06 was 0.73 eV off on average (36% of their size), mostly too low. That missed our marks, but beat predicting no change between like cases. HSE06's isotropic hyperfine couplings were a median of 22% from 9 measured ones. That missed our marks, but beat predicting no change between like cases. On SiO₂ on strained Si₀.₇₅Ge₀.₂₅(001): The disorder of so small a cell leaves a built-in field of about 0.5 V/nm in the film, in HSE06, which shifts its levels with depth. The alloy's order has two planes of pure Si and two of half Ge in turn, which a trend with depth will follow. The three planes beside interface 2 have no Ge."}, {"for": ["50%: a dangling bond on Si, backed by three O, with Si₀.₅Ge₀.₅"], "about": "Plane-wave PAW DFT, with waves that fade out about a cutoff of 510 eV and end at 561, the one k-point (¼, ¼, ¼) and 0.01 eV of Gaussian smearing. The meta-GGA r²SCAN and the screened hybrid HSE06 each relaxed all the atoms, at a fixed lattice. The learned potential PET-MAD proposed the forms. Each defect is in its lowest held charge, and a group such as OH is whole unless a note says otherwise. A layer's band edges are calculated apart, in the same functional on a k-mesh, and lined up by the potential at its inner atoms. They are the bulk material's, and lack a thin layer's confinement, though a monolayer's are those of the lone sheet. A crystal's have r²SCAN's shift from spin–orbit coupling, which nothing else has, and a glass's lie in the tails of its bands. Against 10 measured activation energies of H₂'s reaction with dangling bonds and of the H's loss, with zero-point terms, HSE06 was 0.35 eV off on average (16% of their size). That missed our marks, but beat predicting no change between like cases. The others' mean misses were: HISS 0.36 eV (17%), r²SCAN 0.39 eV (18%). At the Si and Ge of a channel, its barriers counted from H₂ in the gas were on average 0.33 eV too low (21%), and its energies to free an H atom 0.48 eV too high (18%). Some of the measured barriers count from H₂ dissolved in the oxide, which could move that first error by 0.1 eV (6%) either way. Those are all in Si, SiGe, SiC or SiO₂, and no other material's, passivant's or step's energy was checked. r²SCAN's anharmonic X–H stretches were on average 2.6% from 12 measured ones, some of them on free surfaces. That failed our check, as it did no better between like cases than predicting no change. Against 10 measured levels of dangling bonds at Si and SiC under SiO₂, HSE06 was 0.58 eV off on average (28% of the gap). That failed our check, as it did no better between like cases than predicting no change. On Si its +1/0 levels were on average 0.31 eV too low (28%), and its 0/−1 levels 0.13 eV too high (12%). On SiC those of a C adatom over a second-layer C, which may not be the measured centre, were 2.01 eV too high (62%). Against 46 measured levels of main-group defects in bulk crystals, placed in the middle of such stacks' channels, HSE06 gave a value for 43, and was 0.13 eV off on average (7% of the gap). That missed our marks, but beat predicting no change between like cases. Against 24 measured levels of transition metals placed likewise, HSE06 was 0.18 eV off on average (13% of the gap). That passed our check. Against 9 measured levels in insulators, which are less surely assigned, HSE06 gave a value for 7, and was 0.54 eV off on average (8% of the insulator's calculated gap), mostly too low. That missed our marks, but beat predicting no change between like cases. Against 36 measured valence offsets at insulators, HSE06 was 0.73 eV off on average (36% of their size), mostly too low. That missed our marks, but beat predicting no change between like cases. HSE06's isotropic hyperfine couplings were a median of 22% from 9 measured ones. That missed our marks, but beat predicting no change between like cases. For SiO₂ on strained Si₀.₅Ge₀.₅(001), the HSE06 barrier for electrons from Si₀.₅Ge₀.₅ into amorphous SiO₂, as a mean over its interfaces, is 0.70 eV (23%) under one laboratory's measurement. On SiO₂ on strained Si₀.₅Ge₀.₅(001): The disorder of so small a cell leaves a built-in field of about 0.5 V/nm in the film, in HSE06, which shifts its levels with depth."}], "members": [{"member": "25%: a dangling bond on Si, backed by three O, with Si₀.₇₅Ge₀.₂₅", "note": "The stack was built round an H atom at this site, so a larger passivant may have less room than one that was there as the insulator grew. Bare: In r²SCAN the search found a lower electronic state for charge −1, whose energy is given without a relaxation of its own. Bare: In charge 0 the atoms ended in different forms in HSE06 and r²SCAN, so part of their difference is one of structure.", "HSE06": 3.99, "HISS": 4.01, "r²SCAN": 4.07}, {"member": "50%: a dangling bond on Si, backed by three O, with Si₀.₅Ge₀.₅", "note": "The stack was built round an H atom at this site, so a larger passivant may have less room than one that was there as the insulator grew.", "HSE06": 4.0, "HISS": 4.02, "r²SCAN": 4.06}], "agreement": {"margin": 0.05, "all methods": {"on_each_member's_sign": {"agree": 2, "disagree": 0}, "on_each_pair's_order": {"agree": 0, "disagree": 0, "too_close_to_tell": 1}}, "HISS against HSE06": {"on_each_member's_sign": {"agree": 2, "disagree": 0}, "on_each_pair's_order": {"agree": 0, "disagree": 0, "too_close_to_tell": 1}, "mean_difference": 0.02, "mean_absolute_difference_as_percent_of_the_mean_size": 0.5, "mean_absolute_difference_in_changes_between_members_as_percent_of_their_mean_size": null}, "r²SCAN against HSE06": {"on_each_member's_sign": {"agree": 2, "disagree": 0}, "on_each_pair's_order": {"agree": 0, "disagree": 0, "too_close_to_tell": 1}, "mean_difference": 0.07, "mean_absolute_difference_as_percent_of_the_mean_size": 1.8, "mean_absolute_difference_in_changes_between_members_as_percent_of_their_mean_size": null}}}, {"quantity": "the energy that passivation takes up, in eV, with atoms exchanged with their elements and the Fermi level at mid-gap in the material that each member names", "methods_and_checks": [{"for": ["25%: a dangling bond on Si, backed by three O, with Si₀.₇₅Ge₀.₂₅"], "about": "Plane-wave PAW DFT, with waves that fade out about a cutoff of 510 eV and end at 561, the one k-point (¼, ¼, ¼) and 0.01 eV of Gaussian smearing. The meta-GGA r²SCAN and the screened hybrid HSE06 each relaxed all the atoms, at a fixed lattice. The learned potential PET-MAD proposed the forms. Each defect is in its lowest held charge, and a group such as OH is whole unless a note says otherwise. A layer's band edges are calculated apart, in the same functional on a k-mesh, and lined up by the potential at its inner atoms. They are the bulk material's, and lack a thin layer's confinement, though a monolayer's are those of the lone sheet. A crystal's have r²SCAN's shift from spin–orbit coupling, which nothing else has, and a glass's lie in the tails of its bands. Against 10 measured activation energies of H₂'s reaction with dangling bonds and of the H's loss, with zero-point terms, HSE06 was 0.35 eV off on average (16% of their size). That missed our marks, but beat predicting no change between like cases. The others' mean misses were: HISS 0.36 eV (17%), r²SCAN 0.39 eV (18%). At the Si and Ge of a channel, its barriers counted from H₂ in the gas were on average 0.33 eV too low (21%), and its energies to free an H atom 0.48 eV too high (18%). Some of the measured barriers count from H₂ dissolved in the oxide, which could move that first error by 0.1 eV (6%) either way. Those are all in Si, SiGe, SiC or SiO₂, and no other material's, passivant's or step's energy was checked. r²SCAN's anharmonic X–H stretches were on average 2.6% from 12 measured ones, some of them on free surfaces. That failed our check, as it did no better between like cases than predicting no change. Against 10 measured levels of dangling bonds at Si and SiC under SiO₂, HSE06 was 0.58 eV off on average (28% of the gap). That failed our check, as it did no better between like cases than predicting no change. On Si its +1/0 levels were on average 0.31 eV too low (28%), and its 0/−1 levels 0.13 eV too high (12%). On SiC those of a C adatom over a second-layer C, which may not be the measured centre, were 2.01 eV too high (62%). Against 46 measured levels of main-group defects in bulk crystals, placed in the middle of such stacks' channels, HSE06 gave a value for 43, and was 0.13 eV off on average (7% of the gap). That missed our marks, but beat predicting no change between like cases. Against 24 measured levels of transition metals placed likewise, HSE06 was 0.18 eV off on average (13% of the gap). That passed our check. Against 9 measured levels in insulators, which are less surely assigned, HSE06 gave a value for 7, and was 0.54 eV off on average (8% of the insulator's calculated gap), mostly too low. That missed our marks, but beat predicting no change between like cases. Against 36 measured valence offsets at insulators, HSE06 was 0.73 eV off on average (36% of their size), mostly too low. That missed our marks, but beat predicting no change between like cases. HSE06's isotropic hyperfine couplings were a median of 22% from 9 measured ones. That missed our marks, but beat predicting no change between like cases. On SiO₂ on strained Si₀.₇₅Ge₀.₂₅(001): The disorder of so small a cell leaves a built-in field of about 0.5 V/nm in the film, in HSE06, which shifts its levels with depth. The alloy's order has two planes of pure Si and two of half Ge in turn, which a trend with depth will follow. The three planes beside interface 2 have no Ge."}, {"for": ["50%: a dangling bond on Si, backed by three O, with Si₀.₅Ge₀.₅"], "about": "Plane-wave PAW DFT, with waves that fade out about a cutoff of 510 eV and end at 561, the one k-point (¼, ¼, ¼) and 0.01 eV of Gaussian smearing. The meta-GGA r²SCAN and the screened hybrid HSE06 each relaxed all the atoms, at a fixed lattice. The learned potential PET-MAD proposed the forms. Each defect is in its lowest held charge, and a group such as OH is whole unless a note says otherwise. A layer's band edges are calculated apart, in the same functional on a k-mesh, and lined up by the potential at its inner atoms. They are the bulk material's, and lack a thin layer's confinement, though a monolayer's are those of the lone sheet. A crystal's have r²SCAN's shift from spin–orbit coupling, which nothing else has, and a glass's lie in the tails of its bands. Against 10 measured activation energies of H₂'s reaction with dangling bonds and of the H's loss, with zero-point terms, HSE06 was 0.35 eV off on average (16% of their size). That missed our marks, but beat predicting no change between like cases. The others' mean misses were: HISS 0.36 eV (17%), r²SCAN 0.39 eV (18%). At the Si and Ge of a channel, its barriers counted from H₂ in the gas were on average 0.33 eV too low (21%), and its energies to free an H atom 0.48 eV too high (18%). Some of the measured barriers count from H₂ dissolved in the oxide, which could move that first error by 0.1 eV (6%) either way. Those are all in Si, SiGe, SiC or SiO₂, and no other material's, passivant's or step's energy was checked. r²SCAN's anharmonic X–H stretches were on average 2.6% from 12 measured ones, some of them on free surfaces. That failed our check, as it did no better between like cases than predicting no change. Against 10 measured levels of dangling bonds at Si and SiC under SiO₂, HSE06 was 0.58 eV off on average (28% of the gap). That failed our check, as it did no better between like cases than predicting no change. On Si its +1/0 levels were on average 0.31 eV too low (28%), and its 0/−1 levels 0.13 eV too high (12%). On SiC those of a C adatom over a second-layer C, which may not be the measured centre, were 2.01 eV too high (62%). Against 46 measured levels of main-group defects in bulk crystals, placed in the middle of such stacks' channels, HSE06 gave a value for 43, and was 0.13 eV off on average (7% of the gap). That missed our marks, but beat predicting no change between like cases. Against 24 measured levels of transition metals placed likewise, HSE06 was 0.18 eV off on average (13% of the gap). That passed our check. Against 9 measured levels in insulators, which are less surely assigned, HSE06 gave a value for 7, and was 0.54 eV off on average (8% of the insulator's calculated gap), mostly too low. That missed our marks, but beat predicting no change between like cases. Against 36 measured valence offsets at insulators, HSE06 was 0.73 eV off on average (36% of their size), mostly too low. That missed our marks, but beat predicting no change between like cases. HSE06's isotropic hyperfine couplings were a median of 22% from 9 measured ones. That missed our marks, but beat predicting no change between like cases. For SiO₂ on strained Si₀.₅Ge₀.₅(001), the HSE06 barrier for electrons from Si₀.₅Ge₀.₅ into amorphous SiO₂, as a mean over its interfaces, is 0.70 eV (23%) under one laboratory's measurement. On SiO₂ on strained Si₀.₅Ge₀.₅(001): The disorder of so small a cell leaves a built-in field of about 0.5 V/nm in the film, in HSE06, which shifts its levels with depth."}], "members": [{"member": "25%: a dangling bond on Si, backed by three O, with Si₀.₇₅Ge₀.₂₅", "note": "The stack was built round an H atom at this site, so a larger passivant may have less room than one that was there as the insulator grew. Bare: In r²SCAN the search found a lower electronic state for charge −1, whose energy is given without a relaxation of its own. Bare: In charge 0 the atoms ended in different forms in HSE06 and r²SCAN, so part of their difference is one of structure.", "HSE06": -2.64, "HISS": -2.77, "r²SCAN": -2.63}, {"member": "50%: a dangling bond on Si, backed by three O, with Si₀.₅Ge₀.₅", "note": "The stack was built round an H atom at this site, so a larger passivant may have less room than one that was there as the insulator grew.", "HSE06": -2.65, "HISS": -2.78, "r²SCAN": -2.62}], "agreement": {"margin": 0.05, "all methods": {"on_each_member's_sign": {"agree": 2, "disagree": 0}, "on_each_pair's_order": {"agree": 0, "disagree": 0, "too_close_to_tell": 1}}, "HISS against HSE06": {"on_each_member's_sign": {"agree": 2, "disagree": 0}, "on_each_pair's_order": {"agree": 0, "disagree": 0, "too_close_to_tell": 1}, "mean_difference": -0.13, "mean_absolute_difference_as_percent_of_the_mean_size": 4.9, "mean_absolute_difference_in_changes_between_members_as_percent_of_their_mean_size": null}, "r²SCAN against HSE06": {"on_each_member's_sign": {"agree": 2, "disagree": 0}, "on_each_pair's_order": {"agree": 0, "disagree": 0, "too_close_to_tell": 1}, "mean_difference": 0.02, "mean_absolute_difference_as_percent_of_the_mean_size": 0.8, "mean_absolute_difference_in_changes_between_members_as_percent_of_their_mean_size": null}}}]}